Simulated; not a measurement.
{"formula": "BaMg3GeN4", "space_group": "Cm", "property": "spontaneous polarisation and its reversal", "method": {"name": "r²SCAN, with a search for a non-polar structure from which the Berry phase could be followed, at 0 K", "program": "The DFT code, with our own scripts for that search", "known_error": "The error of these figures isn't known, since our tests against measurement counted no such run."}, "notes": ["Of four far references that were found, DFT was given only the one that a learned potential, PET-OMat, chose after relaxing each itself. No value here is the potential's.", "References were sought only in the crystal's primitive cell. An antipolar order that needs a larger cell wasn't tried, and could lie far lower, even below the crystal.", "The search can miss a real ferroelectric, as in our tests it did NaNO₂, which reverses by turning its groups.", "The remaining notes are on the crystal's structure and ground state.", "The gap in r²SCAN is typically 20 to 30% too narrow, by our tests."], "caution": "Some of these results are doubtful; see the notes after them.", "structure": {"cell": {"a": 11.927, "b": 3.425, "c": 8.448, "beta": 134.58}, "sites": [["Ba", "2a", 0, 0, 0], ["Mg", "2a", 0.1858, 0, 0.5604], ["Mg", "2a", 0.3807, 0, 0.202], ["Mg", "2a", 0.6517, 0, 0.8329], ["Ge", "2a", 0.8116, 0, 0.4483], ["N", "2a", 0.259, 0, 0.8624], ["N", "2a", 0.4059, 0, 0.6244], ["N", "2a", 0.6205, 0, 0.3739], ["N", "2a", 0.7862, 0, 0.2087]], "relaxed_in": "r²SCAN", "starting_structure": "a calculated one, made by putting other elements into a structure from the Materials Project or the Crystallography Open Database and relaxing it with the learned potential PET-OMat"}, "values": {"spontaneous_polarisation_μC_per_cm2": null, "switching_barrier_upper_bound_meV_per_atom": null, "polar_well_depth_upper_bound_meV_per_atom": null, "ideal_switching_field_upper_bound_MV_per_cm": null}, "ground_state": {"method": "r²SCAN", "program": "dft", "energy_above_hull_meV_per_atom": 17, "magnetic_order": "none"}, "notes_on_the_results": {"notes": ["This run failed a check, so its figures are only in these notes, as calculated, and aren't given as values. The non-polar structure that was found is so distant that, without a firm path to it, it says little of the polar well.", "No polarisation or barrier is given. The reference is a non-polar structure halfway to the reversed crystal, but it has no gap, or one under 0.15 eV, in r²SCAN (whose gaps are usually too narrow). Each atom is taken straight to a nearby place of its kind in the reversed copy, so routes on which a group turns far, and most on which layers slide, aren't tried.", "Relaxed with its symmetry held, the reference has space group P-1, and came out 454 meV per atom above the crystal.", "With its own axes and origin, it has a = 4.212 Å, b = 5.835 Å, c = 5.965 Å, alpha = 76.57°, beta = 72.92° and gamma = 71.86°, with Ba at 1a (0, 0, 0), Mg at 1e (0.5, 0.5, 0), Mg at 2i (0.1211, 0.6183, 0.6283), Ge at 1f (0.5, 0, 0.5), N at 1b (0, 0, 0.5), N at 1c (0, 0.5, 0) and N at 2i (0.3996, 0.332, 0.384).", "The reference lies so high that it says little of how firmly the crystal is polar, and no depth is given for the polar well.", "The search found only far references, which take a large shear, or a shift of over 1.2 Å for some atom or 0.56 Å as a root mean square. A real crystal may well not switch by so long a route."]}, "run_times": {"this_property": ["The learned potential PET-OMat, screening of polarisation-switching paths (9 atoms, 4 paths): 20 s on 4 vCPUs (Intel Xeon).", "r²SCAN relaxation, 2 runs (9 atoms): 7 s (315 k-points, 3 steps) and 20 s (84 k-points, 10 steps) on 16 vCPUs.", "r²SCAN single point (9 atoms, 756 k-points): 30 s on 16 vCPUs (Intel Xeon).", "Together these used 17 vCPU-minutes."]}}